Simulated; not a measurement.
{"material": "amorphous Si₆₅Ba₂₆Al₉ oxynitride with 65% N", "family": "silicate glasses and oxynitrides", "design": {"base": "Si", "second": "Al", "second_percent": 9, "third": "Ba", "third_percent": 26, "fourth": null, "fourth_percent": 0, "nitrogen": 65}, "nominal_atomic_percent": {"Al": 3.95, "Ba": 11.41, "N": 36.48, "O": 19.64, "Si": 28.52}, "method": "The learned potential PET-MAD-S 1.6 cooled 6 melts of about 100 atoms (starting temperature 3900 to 4300 K) at 86 to 95 K/ps, with its pressure corrected to DFT's, to 45% of their starting temperature, and then to 300 K in a few ps. r²SCAN+rVV10 then relaxed each glass's atoms and volume at 0 K. Springs kept the hot anions from pairing. So fast a quench leaves more disorder than a real glass has, and the composition may really crystallise or unmix. VASP then calculated the cells in r²SCAN+rVV10 at one k-point, without spin. A cell counts as relaxed if no force is over 0.15 eV/Å. A learned potential proposes how the ions follow a strain or a field, and directions in which it slides are pinned. That can leave one cell's modulus a fifth too high. The moduli are Voigt's averages, an upper bound. Neighbours are counted within 1.32 times the cation's usual distance to its three nearest anions, and their means are over the cations. The mean bond length averages each kind of bond's median. The formation energy is from the elements' crystals and molecules, whose runs had their own cutoff and k-meshes, with no correction. The electrons' responses are plain r²SCAN's. The spectrum is of independent electrons on a finer mesh, with the empty bands raised by HSE06's shift. Tauc's line is fitted where α is 30,000 to 200,000 per cm, and no gap is given where it ends well below the cells' lowest transitions. The index is at 633 nm, from ε∞ in a finite field, with that spectrum's dispersion.", "check_against_measurements": {"summary": "Against measurements on dense films and bulk glasses of oxides and oxynitrides, this method's mean error, and its root-mean-square error in a change, were: density 1% low and 5% (45 cases); Young's modulus 18% low and 21% (29 cases); index 1% high and 3% (34 cases); dielectric constant κ 3% low and 37% (76 cases); Tauc gap 13% low and 23% (31 cases, and 1 with no value). Over amorphous materials of all sorts, they were 1% high and 2% for 50 bond lengths, and 1% high and 13% for 53 coordination numbers. No formation energy or thermal conductivity was compared.", "properties": {"density": {"bar": "met", "least_change_taken_as_resolved": "12%"}, "Young's modulus": {"bar": "missed, with an error in a change of 21% (23% among films), against a bar of 11% and 64% for predicting no change", "least_change_taken_as_resolved": "26%"}, "refractive index": {"bar": "missed, with an error in a change of 4.1% among films, against a bar of 3.5% and 19% for predicting no change", "least_change_taken_as_resolved": "7%"}, "dielectric constant κ": {"bar": "missed, with an error in a change of 37% (45% among films), against a bar of 15% and 90% for predicting no change", "least_change_taken_as_resolved": "57%"}, "Tauc gap": {"bar": "missed, with an error in a change of 23%, against a bar of 9% and 39% for predicting no change", "least_change_taken_as_resolved": "26%"}, "mean bond length": {"bar": "missed, with an error in a change of 2.7% among films, against a bar of 2% and 22% for predicting no change", "least_change_taken_as_resolved": "4%"}, "mean coordination number": {"bar": "missed, with an error in a change of 13% (15% among films), against a bar of 10% and 69% for predicting no change", "least_change_taken_as_resolved": "17%"}}}, "density_g_per_cm3": {"mean": 3.797, "standard_error": 0.034, "cells": 6}, "youngs_modulus_gpa": {"mean": 105.924, "standard_error": 5.411, "cells": 6}, "refractive_index": {"mean": 1.893, "standard_error": 0.008, "cells": 4}, "static_dielectric_constant": {"mean": 10.044, "standard_error": 0.088, "cells": 4}, "tauc_gap_ev": {"mean": 4.13, "standard_error": 0.132, "cells": 4}, "mean_coordination": {"mean": 4.84, "standard_error": 0.021, "cells": 6}, "mean_bond_length_angstrom": {"mean": 2.175, "standard_error": 0.004, "cells": 6}, "formation_energy_ev_per_atom": {"mean": -1.853, "standard_error": 0.01, "cells": 6}, "reuss_lower_bound_on_youngs_modulus_gpa": 98.824, "neighbours": {"Al": {"N": {"number": 3.0, "median_distance_angstrom": 1.872}, "O": {"number": 1.042, "median_distance_angstrom": 1.779}}, "Ba": {"N": {"number": 4.029, "median_distance_angstrom": 2.912}, "O": {"number": 3.279, "median_distance_angstrom": 2.818}}, "N": {"Al": {"number": 0.33, "median_distance_angstrom": 1.872}, "Ba": {"number": 1.257, "median_distance_angstrom": 2.912}, "Si": {"number": 2.303, "median_distance_angstrom": 1.727}}, "O": {"Al": {"number": 0.214, "median_distance_angstrom": 1.779}, "Ba": {"number": 1.906, "median_distance_angstrom": 2.818}, "Si": {"number": 1.47, "median_distance_angstrom": 1.657}}, "Si": {"N": {"number": 2.953, "median_distance_angstrom": 1.727}, "O": {"number": 1.012, "median_distance_angstrom": 1.657}}}, "spectrum": {"note": "Near and below the gap it includes the defect states that so fast a quench leaves.", "photon_energy_ev": [3.1, 3.6, 4.1, 4.6, 5.1, 5.6, 6.1, 6.6, 7.1], "epsilon_2": [0.0, 0.009, 0.038, 0.181, 0.402, 0.759, 1.229, 1.72, 2.267]}, "notes_on_the_results": {"remarks": ["HSE06's highest filled and lowest empty levels at Γ, which may be a defect's, lie 3.63, 3.69, 3.30, 4.03 eV apart in the cells. It puts the six levels on each side of the gap 0.89 eV further apart, on average, than r²SCAN does.", "Tauc's line is fitted to the cells' mean r²SCAN spectrum of independent electrons, raised by that much, where α is 30,000 to 200,000 cm⁻¹. α first reaches 10,000 cm⁻¹ at 4.45 eV and 100,000 cm⁻¹ at 5.65 eV.", "The cells' own indices are 1.917, 1.890, 1.878, 1.887, and those cells' mean density is 3.786 g/cm³."]}, "run_times": ["melt and quench on the learned potential PET-MAD-S 1.6 (with VASP's single points, to correct its pressure), 6 runs (98 to 105 atoms): 4,710 to 6,778 s each on 4 vCPUs (AMD EPYC).", "r²SCAN+rVV10 relaxation in VASP, 6 runs (98 to 105 atoms): 223 to 1,024 s each on 16 vCPUs (AMD EPYC, Intel Xeon).", "r²SCAN response to a field in VASP, 4 runs (98 to 100 atoms): 582 to 1,637 s each on 16 vCPUs (AMD EPYC, Intel Xeon).", "r²SCAN+rVV10 force constants in VASP, 4 runs (98 to 100 atoms): 335 to 1,420 s each on 16 vCPUs (AMD EPYC, Intel Xeon).", "r²SCAN+rVV10 elastic constants in VASP, 6 runs (98 to 105 atoms): 511 to 1,037 s each on 16 vCPUs (AMD EPYC, Intel Xeon).", "HSE06 levels in VASP, 4 runs (98 to 100 atoms): 147 to 226 s each on 16 vCPUs (AMD EPYC, Intel Xeon).", "r²SCAN optical spectrum in VASP, 4 runs (98 to 100 atoms): 392 to 552 s each on 16 vCPUs (AMD EPYC, Intel Xeon)."]}